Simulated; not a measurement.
{"material": "amorphous La₀.₆Si₀.₄O₁.₇ on GaN", "family": "amorphous insulators on GaN and silicon carbide", "design": {"channel": "GaN", "host": "La", "guest": "Si", "share": 0.4, "nitrogen": 0}, "what": "one periodic stack of amorphous La₀.₆Si₀.₄O₁.₇ and GaN(0001), with two interfaces", "formula": "Ga120La24H18N120O77Si16", "method": "Quenched from the melt with the learned potential PET-MAD, and partly relaxed in r²SCAN with the channel's inner planes held. The barriers use this stack's line-up, HSE06 edges for the channel, and dielectric-dependent PBE0 edges for the vibrating glass. The channel is two mirrored halves, whose backs are capped with hydrogen and face each other across a gap.", "check_against_measurements": {"summary": "Barriers for holes were compared with 18 photoemission values from three groups, mostly of simple oxides on GaN. A change of insulator within one group's values was 0.63 eV off, against 1.03 eV for predicting no change, but among the metal oxides alone it was hardly better than predicting no change. Barriers for electrons failed the same check (1.6 eV off, no better than no change), and oxynitrides, the interface's own dipole and the other properties are unchecked.", "properties": {"barrier for holes": {"bar": "missed, with an error in a change of 0.63 eV, where 0.5 was allowed and predicting no change gives 1.03", "least_change_taken_as_resolved": "0.65 eV"}}, "failed": {"barrier for electrons": "an error in a change of 1.63 eV, against a bar of 0.50 and 1.60 for predicting no change"}}, "known_limit": "Against 12 measured cases on GaN and SiC, ten of this method's conduction edges were within about 0.8 eV, as often high as low. MgO's was about 3 eV too low, and that of an oxide of Al and Ti 1.5 eV too high. So a change in the barrier for electrons between insulators was no better than predicting none.", "caveats": ["By our own rule, a cell is partly crystallised if its cations' strongest Bragg peak is over half a perfect crystal's. Glassy ones have 0.15 to 0.4 of it, and some lie between.", "The hybrid's gaps of these glasses can miss those of real films by about 2 eV either way. Silica's is 9.9 eV against a measured 8.9 (Afanas'ev and Stesmans, 2000), and MgO's barriers on GaN are 2.3 eV for holes and 0.1 for electrons, against a measured 1.2 and 2.8 (Supardan and colleagues, 2019)."], "against_photoemission": "This very pair wasn't compared. In the check's La₂O₃ on GaN, the barrier for holes is 0.97 eV below one group's measured value. This design may miss by another amount.", "quench_ps": 13.8, "partly_crystallised": false, "strongest_bragg_peak_of_the_cations": 0.281, "barriers_ev": {"electrons": 2.483, "holes": 0.874}, "r2scan_gap_at_one_k_point_ev": 2.382, "largest_force_left_ev_angstrom": 0.282, "structure_from_learned_potential": {"lattice_angstrom": [[9.567, 5.524, 0.0], [-9.567, 5.524, 0.0], [0.0, 0.0, 47.291]], "sites_fractional": [["Ga", 0.0082, 0.4996, 0.5934], ["Ga", 0.1681, 0.8338, 0.5892], ["Ga", 0.9993, 0.9951, 0.5929], ["Ga", 0.1606, 0.3208, 0.5909], ["Ga", 0.3358, 0.6717, 0.5908], ["Ga", 0.3351, 0.1651, 0.5908], ["Ga", 0.4896, 0.4963, 0.595], ["Ga", 0.6686, 0.8268, 0.5958], ["Ga", 0.5027, 0.0013, 0.5918], ["Ga", 0.6618, 0.3356, 0.5959], ["Ga", 0.8357, 0.663, 0.5932], ["Ga", 0.8326, 0.1674, 0.5946], ["N", 0.1677, 0.6664, 0.5782], ["N", 0.3372, 0.0006, 0.5782], ["N", 0.1653, 0.1595, 0.5781], ["N", 0.325, 0.4971, 0.5801], ["N", 0.5067, 0.8351, 0.5797], ["N", 0.4986, 0.3358, 0.58], ["N", 0.6641, 0.6595, 0.5809], ["N", 0.8329, 0.9982, 0.5813], ["N", 0.6662, 0.1703, 0.5808], ["N", 0.8358, 0.4951, 0.581], ["N", 0.999, 0.8307, 0.579], ["N", 0.9986, 0.3287, 0.5795], ["Ga", 0.1662, 0.6657, 0.5373], ["Ga", 0.3345, 0.0006, 0.5372], ["Ga", 0.1662, 0.1654, 0.5373], ["Ga", 0.3328, 0.4995, 0.5382], ["Ga", 0.5019, 0.8341, 0.5382], ["Ga", 0.501, 0.3346, 0.5386], ["Ga", 0.6661, 0.6658, 0.5391], ["Ga", 0.8329, 0.9997, 0.5392], ["Ga", 0.6671, 0.1681, 0.5389], ["Ga", 0.8334, 0.4988, 0.5391], ["Ga", 0.9991, 0.833, 0.5377], ["Ga", 0.9993, 0.3326, 0.5382], ["N", 0.0, 0.5, 0.5248], ["N", 0.1667, 0.8333, 0.5248], ["N", 0.0, 0.0, 0.5248], ["N", 0.1667, 0.3333, 0.5248], ["N", 0.3333, 0.6667, 0.5248], ["N", 0.3333, 0.1667, 0.5248], ["N", 0.5, 0.5, 0.5248], ["N", 0.6667, 0.8333, 0.5248], ["N", 0.5, 0.0, 0.5248], ["N", 0.6667, 0.3333, 0.5248], ["N", 0.8333, 0.6667, 0.5248], ["N", 0.8333, 0.1667, 0.5248], ["Ga", 0.0, 0.5, 0.4835], ["Ga", 0.1667, 0.8333, 0.4835], ["Ga", 0.0, 0.0, 0.4835], ["Ga", 0.1667, 0.3333, 0.4835], ["Ga", 0.3333, 0.6667, 0.4835], ["Ga", 0.3333, 0.1667, 0.4835], ["Ga", 0.5, 0.5, 0.4835], ["Ga", 0.6667, 0.8333, 0.4835], ["Ga", 0.5, 0.0, 0.4835], ["Ga", 0.6667, 0.3333, 0.4835], ["Ga", 0.8333, 0.6667, 0.4835], ["Ga", 0.8333, 0.1667, 0.4835], ["N", 0.1667, 0.6667, 0.4699], ["N", 0.3333, 1.0, 0.4699], ["N", 0.1667, 0.1667, 0.4699], ["N", 0.3333, 0.5, 0.4699], ["N", 0.5, 0.8333, 0.4699], ["N", 0.5, 0.3333, 0.4699], ["N", 0.6667, 0.6667, 0.4699], ["N", 0.8333, 1.0, 0.4699], ["N", 0.6667, 0.1667, 0.4699], ["N", 0.8333, 0.5, 0.4699], ["N", 0.0, 0.8333, 0.4699], ["N", 1.0, 0.3333, 0.4699], ["Ga", 0.1667, 0.6667, 0.4285], ["Ga", 0.3333, 1.0, 0.4285], ["Ga", 0.1667, 0.1667, 0.4285], ["Ga", 0.3333, 0.5, 0.4285], ["Ga", 0.5, 0.8333, 0.4285], ["Ga", 0.5, 0.3333, 0.4285], ["Ga", 0.6667, 0.6667, 0.4285], ["Ga", 0.8333, 1.0, 0.4285], ["Ga", 0.6667, 0.1667, 0.4285], ["Ga", 0.8333, 0.5, 0.4285], ["Ga", 0.0, 0.8333, 0.4285], ["Ga", 1.0, 0.3333, 0.4285], ["N", 0.0, 0.5, 0.415], ["N", 0.1667, 0.8333, 0.415], ["N", 0.0, 0.0, 0.415], ["N", 0.1667, 0.3333, 0.415], ["N", 0.3333, 0.6667, 0.415], ["N", 0.3333, 0.1667, 0.415], ["N", 0.5, 0.5, 0.415], ["N", 0.6667, 0.8333, 0.415], ["N", 0.5, 0.0, 0.415], ["N", 0.6667, 0.3333, 0.415], ["N", 0.8333, 0.6667, 0.415], ["N", 0.8333, 0.1667, 0.415], ["Ga", 0.0, 0.5, 0.3736], ["Ga", 0.1667, 0.8333, 0.3736], ["Ga", 0.0, 0.0, 0.3736], ["Ga", 0.1667, 0.3333, 0.3736], ["Ga", 0.3333, 0.6667, 0.3736], ["Ga", 0.3333, 0.1667, 0.3736], ["Ga", 0.5, 0.5, 0.3736], ["Ga", 0.6667, 0.8333, 0.3736], ["Ga", 0.5, 0.0, 0.3736], ["Ga", 0.6667, 0.3333, 0.3736], ["Ga", 0.8333, 0.6667, 0.3736], ["Ga", 0.8333, 0.1667, 0.3736], ["N", 0.1667, 0.6667, 0.3601], ["N", 0.3333, 1.0, 0.3601], ["N", 0.1667, 0.1667, 0.3601], ["N", 0.3333, 0.5, 0.3601], ["N", 0.5, 0.8333, 0.3601], ["N", 0.5, 0.3333, 0.3601], ["N", 0.6667, 0.6667, 0.3601], ["N", 0.8333, 1.0, 0.3601], ["N", 0.6667, 0.1667, 0.3601], ["N", 0.8333, 0.5, 0.3601], ["N", 0.0, 0.8333, 0.3601], ["N", 1.0, 0.3333, 0.3601], ["H", 0.3333, 1.0, 0.3385], ["H", 0.1667, 0.1667, 0.3385], ["H", 0.3333, 0.5, 0.3385], ["H", 0.5, 0.8333, 0.3385], ["H", 0.6667, 0.6667, 0.3385], ["H", 0.6667, 0.1667, 0.3385], ["H", 0.8333, 0.5, 0.3385], ["H", 0.0, 0.8333, 0.3385], ["H", 1.0, 0.3333, 0.3385], ["Ga", 0.0016, 0.4999, 0.9977], ["Ga", 0.1634, 0.8328, 0.0047], ["Ga", 0.9957, 0.9985, 0.0022], ["Ga", 0.1554, 0.3215, 0.9974], ["Ga", 0.3329, 0.6707, 0.0007], ["Ga", 0.3379, 0.1671, 0.0008], ["Ga", 0.4976, 0.497, 0.0029], ["Ga", 0.6612, 0.8344, 0.0004], ["Ga", 0.5145, 0.9999, 0.0015], ["Ga", 0.6704, 0.3329, 0.9999], ["Ga", 0.8283, 0.6676, 0.9986], ["Ga", 0.8079, 0.1499, 0.9997], ["N", 0.163, 0.662, 0.0147], ["N", 0.3394, 0.9992, 0.0124], ["N", 0.168, 0.1643, 0.0133], ["N", 0.3246, 0.4945, 0.0107], ["N", 0.496, 0.8275, 0.0157], ["N", 0.5037, 0.3339, 0.0141], ["N", 0.664, 0.6649, 0.0142], ["N", 0.8299, 0.9972, 0.0145], ["N", 0.663, 0.1725, 0.0169], ["N", 0.837, 0.5048, 0.0113], ["N", 0.9934, 0.8312, 0.0143], ["N", 0.9881, 0.3246, 0.0102], ["Ga", 0.166, 0.6649, 0.0556], ["Ga", 0.3357, 0.0009, 0.0549], ["Ga", 0.1671, 0.1669, 0.0549], ["Ga", 0.3315, 0.4992, 0.0544], ["Ga", 0.4998, 0.8326, 0.0559], ["Ga", 0.5015, 0.3332, 0.0554], ["Ga", 0.6673, 0.6672, 0.0552], ["Ga", 0.8323, 0.9997, 0.0554], ["Ga", 0.6667, 0.1677, 0.0565], ["Ga", 0.8343, 0.501, 0.054], ["Ga", 0.9977, 0.8326, 0.0556], ["Ga", 0.9978, 0.3321, 0.0536], ["N", 0.0, 0.5, 0.0685], ["N", 0.1667, 0.8333, 0.0685], ["N", 0.0, 0.0, 0.0685], ["N", 0.1667, 0.3333, 0.0685], ["N", 0.3333, 0.6667, 0.0685], ["N", 0.3333, 0.1667, 0.0685], ["N", 0.5, 0.5, 0.0685], ["N", 0.6667, 0.8333, 0.0685], ["N", 0.5, 0.0, 0.0685], ["N", 0.6667, 0.3333, 0.0685], ["N", 0.8333, 0.6667, 0.0685], ["N", 0.8333, 0.1667, 0.0685], ["Ga", 0.0, 0.5, 0.1098], ["Ga", 0.1667, 0.8333, 0.1098], ["Ga", 0.0, 0.0, 0.1098], ["Ga", 0.1667, 0.3333, 0.1098], ["Ga", 0.3333, 0.6667, 0.1098], ["Ga", 0.3333, 0.1667, 0.1098], ["Ga", 0.5, 0.5, 0.1098], ["Ga", 0.6667, 0.8333, 0.1098], ["Ga", 0.5, 0.0, 0.1098], ["Ga", 0.6667, 0.3333, 0.1098], ["Ga", 0.8333, 0.6667, 0.1098], ["Ga", 0.8333, 0.1667, 0.1098], ["N", 0.1667, 0.6667, 0.1234], ["N", 0.3333, 1.0, 0.1234], ["N", 0.1667, 0.1667, 0.1234], ["N", 0.3333, 0.5, 0.1234], ["N", 0.5, 0.8333, 0.1234], ["N", 0.5, 0.3333, 0.1234], ["N", 0.6667, 0.6667, 0.1234], ["N", 0.8333, 1.0, 0.1234], ["N", 0.6667, 0.1667, 0.1234], ["N", 0.8333, 0.5, 0.1234], ["N", 0.0, 0.8333, 0.1234], ["N", 1.0, 0.3333, 0.1234], ["Ga", 0.1667, 0.6667, 0.1648], ["Ga", 0.3333, 1.0, 0.1648], ["Ga", 0.1667, 0.1667, 0.1648], ["Ga", 0.3333, 0.5, 0.1648], ["Ga", 0.5, 0.8333, 0.1648], ["Ga", 0.5, 0.3333, 0.1648], ["Ga", 0.6667, 0.6667, 0.1648], ["Ga", 0.8333, 1.0, 0.1648], ["Ga", 0.6667, 0.1667, 0.1648], ["Ga", 0.8333, 0.5, 0.1648], ["Ga", 0.0, 0.8333, 0.1648], ["Ga", 1.0, 0.3333, 0.1648], ["N", 0.0, 0.5, 0.1783], ["N", 0.1667, 0.8333, 0.1783], ["N", 0.0, 0.0, 0.1783], ["N", 0.1667, 0.3333, 0.1783], ["N", 0.3333, 0.6667, 0.1783], ["N", 0.3333, 0.1667, 0.1783], ["N", 0.5, 0.5, 0.1783], ["N", 0.6667, 0.8333, 0.1783], ["N", 0.5, 0.0, 0.1783], ["N", 0.6667, 0.3333, 0.1783], ["N", 0.8333, 0.6667, 0.1783], ["N", 0.8333, 0.1667, 0.1783], ["Ga", 0.0, 0.5, 0.2197], ["Ga", 0.1667, 0.8333, 0.2197], ["Ga", 0.0, 0.0, 0.2197], ["Ga", 0.1667, 0.3333, 0.2197], ["Ga", 0.3333, 0.6667, 0.2197], ["Ga", 0.3333, 0.1667, 0.2197], ["Ga", 0.5, 0.5, 0.2197], ["Ga", 0.6667, 0.8333, 0.2197], ["Ga", 0.5, 0.0, 0.2197], ["Ga", 0.6667, 0.3333, 0.2197], ["Ga", 0.8333, 0.6667, 0.2197], ["Ga", 0.8333, 0.1667, 0.2197], ["N", 0.1667, 0.6667, 0.2332], ["N", 0.3333, 1.0, 0.2332], ["N", 0.1667, 0.1667, 0.2332], ["N", 0.3333, 0.5, 0.2332], ["N", 0.5, 0.8333, 0.2332], ["N", 0.5, 0.3333, 0.2332], ["N", 0.6667, 0.6667, 0.2332], ["N", 0.8333, 1.0, 0.2332], ["N", 0.6667, 0.1667, 0.2332], ["N", 0.8333, 0.5, 0.2332], ["N", 0.0, 0.8333, 0.2332], ["N", 1.0, 0.3333, 0.2332], ["H", 0.3333, 1.0, 0.2548], ["H", 0.1667, 0.1667, 0.2548], ["H", 0.3333, 0.5, 0.2548], ["H", 0.5, 0.8333, 0.2548], ["H", 0.6667, 0.6667, 0.2548], ["H", 0.6667, 0.1667, 0.2548], ["H", 0.8333, 0.5, 0.2548], ["H", 0.0, 0.8333, 0.2548], ["H", 1.0, 0.3333, 0.2548], ["La", 0.6421, 0.9374, 0.9274], ["Si", 0.8005, 0.8596, 0.7141], ["O", 0.8876, 0.1541, 0.9321], ["Si", 0.3345, 0.843, 0.6418], ["O", 0.1986, 0.8399, 0.628], ["O", 0.9704, 0.9934, 0.9632], ["O", 0.5191, 0.4059, 0.6926], ["O", 0.9031, 0.1428, 0.779], ["Si", 0.1737, 0.1447, 0.643], ["Si", 0.9089, 0.3562, 0.8359], ["O", 0.7582, 0.3645, 0.7395], ["O", 0.6239, 0.5109, 0.7582], ["O", 0.6611, 0.6855, 0.7997], ["O", 0.6425, 0.3498, 0.635], ["O", 0.2, 0.5949, 0.8855], ["O", 0.3247, 0.2851, 0.7492], ["La", 0.8703, 0.6036, 0.7353], ["O", 0.3456, 0.7088, 0.6308], ["O", 0.7681, 0.9868, 0.7084], ["O", 0.1417, 0.179, 0.8221], ["La", 0.0197, 0.3936, 0.9093], ["O", 0.7792, 0.2401, 0.8159], ["O", 0.0543, 0.4236, 0.8181], ["Si", 0.445, 0.3304, 0.9424], ["Si", 0.0148, 0.1317, 0.9428], ["O", 0.5702, 0.3407, 0.9229], ["O", 0.6479, 0.0985, 0.7692], ["O", 0.3375, 0.334, 0.9207], ["O", 0.1631, 0.0047, 0.7794], ["O", 0.1914, 0.764, 0.9203], ["La", 0.3694, 0.1652, 0.8321], ["O", 0.681, 0.1841, 0.6858], ["Si", 0.1378, 0.8506, 0.7719], ["O", 0.3104, 0.8413, 0.6753], ["Si", 0.5593, 0.5264, 0.7891], ["La", 0.4707, 0.199, 0.6735], ["O", 0.7123, 0.3085, 0.9632], ["O", 0.5972, 0.6449, 0.9156], ["O", 0.5246, 0.3814, 0.805], ["O", 0.84, 0.8466, 0.7466], ["O", 0.4803, 0.9839, 0.6326], ["La", 0.3147, 0.8095, 0.7251], ["O", 0.9046, 0.8828, 0.8445], ["O", 0.9026, 0.263, 0.8636], ["O", 0.3346, 0.7349, 0.9635], ["O", 0.2728, 0.542, 0.7027], ["Si", 0.3021, 0.2953, 0.8873], ["O", 0.3722, 0.1978, 0.9626], ["La", 0.882, 0.8883, 0.7952], ["O", 0.9954, 0.7346, 0.788], ["Si", 0.7581, 0.1148, 0.7937], ["O", 0.4442, 0.0069, 0.8265], ["O", 0.2028, 0.1462, 0.6765], ["O", 0.6185, 0.762, 0.9637], ["O", 0.13, 0.807, 0.9663], ["Si", 0.7888, 0.8001, 0.8696], ["O", 0.6749, 0.815, 0.6346], ["O", 0.6229, 0.1303, 0.917], ["La", 0.015, 0.8536, 0.9257], ["Si", 0.1845, 0.7065, 0.9527], ["La", 0.0142, 0.1161, 0.863], ["O", 0.1233, 0.2766, 0.959], ["O", 0.8924, 0.4882, 0.8456], ["Si", 0.1147, 0.4637, 0.7166], ["O", 0.1979, 0.8198, 0.8666], ["O", 0.5743, 0.2447, 0.86], ["O", 0.4468, 0.4982, 0.6331], ["O", 0.0885, 0.3474, 0.7405], ["O", 0.0637, 0.5428, 0.9581], ["O", 0.3835, 0.0837, 0.7215], ["O", 0.1508, 0.2717, 0.6308], ["O", 0.6671, 0.7127, 0.703], ["O", 0.1863, 0.344, 0.8824], ["La", 0.0262, 0.8017, 0.6638], ["O", 0.8642, 0.7389, 0.8908], ["La", 0.8478, 0.3905, 0.6593], ["O", 0.4537, 0.7451, 0.7453], ["O", 0.8707, 0.5932, 0.6867], ["La", 0.1721, 0.0841, 0.7269], ["La", 0.8238, 0.2021, 0.7296], ["O", 0.113, 0.8371, 0.7373], ["La", 0.236, 0.4862, 0.6535], ["O", 0.4378, 0.3994, 0.8685], ["La", 0.5316, 0.2538, 0.7562], ["La", 0.6509, 0.5906, 0.6589], ["La", 0.1309, 0.6749, 0.827], ["La", 0.6055, 0.0627, 0.8581], ["O", 0.8584, 0.6677, 0.6318], ["O", 0.2468, 0.14, 0.8755], ["O", 0.4115, 0.5259, 0.7827], ["Si", 0.6836, 0.286, 0.9295], ["O", 0.037, 0.9997, 0.6323], ["O", 0.8154, 0.3996, 0.9106], ["O", 0.3174, 0.1581, 0.63], ["O", 0.4336, 0.8356, 0.8913], ["O", 0.9401, 0.8963, 0.6958], ["Si", 0.6397, 0.6435, 0.9474], ["La", 0.1699, 0.3285, 0.7877], ["La", 0.4196, 0.6054, 0.8697], ["O", 0.0511, 0.4987, 0.6315], ["O", 0.2602, 0.8134, 0.7794], ["La", 0.689, 0.4708, 0.873], ["O", 0.6501, 0.6661, 0.8578], ["O", 0.0888, 0.585, 0.7289], ["Si", 0.2635, 0.7629, 0.8894], ["O", 0.3419, 0.6718, 0.8302], ["O", 0.7638, 0.9217, 0.884], ["O", 0.5198, 0.4825, 0.9616], ["O", 0.0623, 0.0778, 0.9152], ["O", 0.0107, 0.3746, 0.6907], ["La", 0.4799, 0.7911, 0.7929], ["O", 0.6566, 0.0189, 0.9748], ["La", 0.689, 0.9967, 0.6608], ["O", 0.7955, 0.671, 0.9579], ["O", 0.8217, 0.1789, 0.6332], ["O", 0.7034, 0.9744, 0.8131], ["La", 0.4569, 0.5321, 0.7288]]}, "structure_after_r2scan": {"lattice_angstrom": [[9.567, 5.524, 0.0], [-9.567, 5.524, 0.0], [0.0, 0.0, 47.291]], "sites_fractional": [["Ga", 0.0087, 0.5015, 0.5934], ["Ga", 0.1681, 0.8354, 0.5889], ["Ga", 0.0001, 0.9977, 0.593], ["Ga", 0.1612, 0.3239, 0.5908], ["Ga", 0.336, 0.6735, 0.5914], ["Ga", 0.335, 0.1668, 0.591], ["Ga", 0.4898, 0.4984, 0.5953], ["Ga", 0.6687, 0.8308, 0.5959], ["Ga", 0.503, 0.0033, 0.5921], ["Ga", 0.6619, 0.3379, 0.5957], ["Ga", 0.8365, 0.6656, 0.5931], ["Ga", 0.8328, 0.1698, 0.5947], ["N", 0.1686, 0.6684, 0.578], ["N", 0.3377, 0.0028, 0.5781], ["N", 0.1658, 0.1619, 0.578], ["N", 0.3255, 0.4997, 0.58], ["N", 0.506, 0.8367, 0.5796], ["N", 0.4982, 0.3376, 0.5798], ["N", 0.6645, 0.6625, 0.581], ["N", 0.8339, 0.0008, 0.5812], ["N", 0.6661, 0.172, 0.5806], ["N", 0.8365, 0.4975, 0.5808], ["N", 0.9998, 0.8337, 0.5787], ["N", 0.9988, 0.3306, 0.5792], ["Ga", 0.1665, 0.6658, 0.5375], ["Ga", 0.3347, 0.001, 0.5374], ["Ga", 0.1663, 0.1656, 0.5375], ["Ga", 0.3328, 0.5, 0.5384], ["Ga", 0.5018, 0.8342, 0.5384], ["Ga", 0.5008, 0.3349, 0.5387], ["Ga", 0.666, 0.6661, 0.5394], ["Ga", 0.833, 0.0002, 0.5394], ["Ga", 0.667, 0.1683, 0.5391], ["Ga", 0.8335, 0.4991, 0.5392], ["Ga", 0.9991, 0.8334, 0.5378], ["Ga", 0.9992, 0.3327, 0.5383], ["N", 0.0, 0.5, 0.5248], ["N", 0.1667, 0.8333, 0.5248], ["N", 0.0, 0.0, 0.5248], ["N", 0.1667, 0.3333, 0.5248], ["N", 0.3333, 0.6667, 0.5248], ["N", 0.3333, 0.1667, 0.5248], ["N", 0.5, 0.5, 0.5248], ["N", 0.6667, 0.8333, 0.5248], ["N", 0.5, 0.0, 0.5248], ["N", 0.6667, 0.3333, 0.5248], ["N", 0.8333, 0.6667, 0.5248], ["N", 0.8333, 0.1667, 0.5248], ["Ga", 0.0, 0.5, 0.4835], ["Ga", 0.1667, 0.8333, 0.4835], ["Ga", 0.0, 0.0, 0.4835], ["Ga", 0.1667, 0.3333, 0.4835], ["Ga", 0.3333, 0.6667, 0.4835], ["Ga", 0.3333, 0.1667, 0.4835], ["Ga", 0.5, 0.5, 0.4835], ["Ga", 0.6667, 0.8333, 0.4835], ["Ga", 0.5, 0.0, 0.4835], ["Ga", 0.6667, 0.3333, 0.4835], ["Ga", 0.8333, 0.6667, 0.4835], ["Ga", 0.8333, 0.1667, 0.4835], ["N", 0.1667, 0.6667, 0.4699], ["N", 0.3333, 1.0, 0.4699], ["N", 0.1667, 0.1667, 0.4699], ["N", 0.3333, 0.5, 0.4699], ["N", 0.5, 0.8333, 0.4699], ["N", 0.5, 0.3333, 0.4699], ["N", 0.6667, 0.6667, 0.4699], ["N", 0.8333, 1.0, 0.4699], ["N", 0.6667, 0.1667, 0.4699], ["N", 0.8333, 0.5, 0.4699], ["N", 0.0, 0.8333, 0.4699], ["N", 1.0, 0.3333, 0.4699], ["Ga", 0.1667, 0.6667, 0.4285], ["Ga", 0.3333, 1.0, 0.4285], ["Ga", 0.1667, 0.1667, 0.4285], ["Ga", 0.3333, 0.5, 0.4285], ["Ga", 0.5, 0.8333, 0.4285], ["Ga", 0.5, 0.3333, 0.4285], ["Ga", 0.6667, 0.6667, 0.4285], ["Ga", 0.8333, 1.0, 0.4285], ["Ga", 0.6667, 0.1667, 0.4285], ["Ga", 0.8333, 0.5, 0.4285], ["Ga", 0.0, 0.8333, 0.4285], ["Ga", 1.0, 0.3333, 0.4285], ["N", 0.0, 0.5, 0.415], ["N", 0.1667, 0.8333, 0.415], ["N", 0.0, 0.0, 0.415], ["N", 0.1667, 0.3333, 0.415], ["N", 0.3333, 0.6667, 0.415], ["N", 0.3333, 0.1667, 0.415], ["N", 0.5, 0.5, 0.415], ["N", 0.6667, 0.8333, 0.415], ["N", 0.5, 0.0, 0.415], ["N", 0.6667, 0.3333, 0.415], ["N", 0.8333, 0.6667, 0.415], ["N", 0.8333, 0.1667, 0.415], ["Ga", 0.0, 0.5, 0.3736], ["Ga", 0.1667, 0.8333, 0.3736], ["Ga", 0.0, 0.0, 0.3736], ["Ga", 0.1667, 0.3333, 0.3736], ["Ga", 0.3333, 0.6667, 0.3736], ["Ga", 0.3333, 0.1667, 0.3736], ["Ga", 0.5, 0.5, 0.3736], ["Ga", 0.6667, 0.8333, 0.3736], ["Ga", 0.5, 0.0, 0.3736], ["Ga", 0.6667, 0.3333, 0.3736], ["Ga", 0.8333, 0.6667, 0.3736], ["Ga", 0.8333, 0.1667, 0.3736], ["N", 0.1667, 0.6667, 0.3601], ["N", 0.3333, 1.0, 0.3601], ["N", 0.1667, 0.1667, 0.3601], ["N", 0.3333, 0.5, 0.3601], ["N", 0.5, 0.8333, 0.3601], ["N", 0.5, 0.3333, 0.3601], ["N", 0.6667, 0.6667, 0.3601], ["N", 0.8333, 1.0, 0.3601], ["N", 0.6667, 0.1667, 0.3601], ["N", 0.8333, 0.5, 0.3601], ["N", 0.0, 0.8333, 0.3601], ["N", 1.0, 0.3333, 0.3601], ["H", 0.3333, 1.0, 0.3385], ["H", 0.1667, 0.1667, 0.3385], ["H", 0.3333, 0.5, 0.3385], ["H", 0.5, 0.8333, 0.3385], ["H", 0.6667, 0.6667, 0.3385], ["H", 0.6667, 0.1667, 0.3385], ["H", 0.8333, 0.5, 0.3385], ["H", 0.0, 0.8333, 0.3385], ["H", 1.0, 0.3333, 0.3385], ["Ga", 0.9981, 0.4973, 0.9996], ["Ga", 0.1644, 0.8355, 0.0027], ["Ga", 0.997, 0.9993, 0.0004], ["Ga", 0.1568, 0.3239, 0.9978], ["Ga", 0.3319, 0.6684, 0.0014], ["Ga", 0.3372, 0.1685, 0.0003], ["Ga", 0.4984, 0.4979, 0.0028], ["Ga", 0.661, 0.8341, 0.999], ["Ga", 0.5137, 0.9999, 0.0016], ["Ga", 0.6699, 0.3321, 0.0001], ["Ga", 0.8282, 0.6655, 0.9988], ["Ga", 0.8082, 0.1502, 0.999], ["N", 0.1628, 0.6649, 0.0148], ["N", 0.3394, 0.0007, 0.0122], ["N", 0.1678, 0.1646, 0.0133], ["N", 0.3256, 0.4944, 0.0117], ["N", 0.4964, 0.8271, 0.0155], ["N", 0.5033, 0.3338, 0.0141], ["N", 0.6636, 0.6658, 0.0143], ["N", 0.8307, 0.9968, 0.0137], ["N", 0.6635, 0.1715, 0.0169], ["N", 0.8345, 0.5024, 0.0126], ["N", 0.995, 0.8322, 0.0134], ["N", 0.9883, 0.3236, 0.0112], ["Ga", 0.166, 0.666, 0.0554], ["Ga", 0.3354, 0.0008, 0.0545], ["Ga", 0.1667, 0.1665, 0.0546], ["Ga", 0.3316, 0.499, 0.0544], ["Ga", 0.5003, 0.8326, 0.0557], ["Ga", 0.5013, 0.3331, 0.0551], ["Ga", 0.6671, 0.6675, 0.0549], ["Ga", 0.8326, 0.9996, 0.0547], ["Ga", 0.667, 0.1677, 0.0564], ["Ga", 0.8336, 0.5006, 0.0542], ["Ga", 0.9981, 0.8329, 0.0548], ["Ga", 0.9975, 0.3313, 0.0536], ["N", 0.0, 0.5, 0.0685], ["N", 0.1667, 0.8333, 0.0685], ["N", 0.0, 0.0, 0.0685], ["N", 0.1667, 0.3333, 0.0685], ["N", 0.3333, 0.6667, 0.0685], ["N", 0.3333, 0.1667, 0.0685], ["N", 0.5, 0.5, 0.0685], ["N", 0.6667, 0.8333, 0.0685], ["N", 0.5, 0.0, 0.0685], ["N", 0.6667, 0.3333, 0.0685], ["N", 0.8333, 0.6667, 0.0685], ["N", 0.8333, 0.1667, 0.0685], ["Ga", 0.0, 0.5, 0.1098], ["Ga", 0.1667, 0.8333, 0.1098], ["Ga", 0.0, 0.0, 0.1098], ["Ga", 0.1667, 0.3333, 0.1098], ["Ga", 0.3333, 0.6667, 0.1098], ["Ga", 0.3333, 0.1667, 0.1098], ["Ga", 0.5, 0.5, 0.1098], ["Ga", 0.6667, 0.8333, 0.1098], ["Ga", 0.5, 0.0, 0.1098], ["Ga", 0.6667, 0.3333, 0.1098], ["Ga", 0.8333, 0.6667, 0.1098], ["Ga", 0.8333, 0.1667, 0.1098], ["N", 0.1667, 0.6667, 0.1234], ["N", 0.3333, 1.0, 0.1234], ["N", 0.1667, 0.1667, 0.1234], ["N", 0.3333, 0.5, 0.1234], ["N", 0.5, 0.8333, 0.1234], ["N", 0.5, 0.3333, 0.1234], ["N", 0.6667, 0.6667, 0.1234], ["N", 0.8333, 1.0, 0.1234], ["N", 0.6667, 0.1667, 0.1234], ["N", 0.8333, 0.5, 0.1234], ["N", 0.0, 0.8333, 0.1234], ["N", 1.0, 0.3333, 0.1234], ["Ga", 0.1667, 0.6667, 0.1648], ["Ga", 0.3333, 1.0, 0.1648], ["Ga", 0.1667, 0.1667, 0.1648], ["Ga", 0.3333, 0.5, 0.1648], ["Ga", 0.5, 0.8333, 0.1648], ["Ga", 0.5, 0.3333, 0.1648], ["Ga", 0.6667, 0.6667, 0.1648], ["Ga", 0.8333, 1.0, 0.1648], ["Ga", 0.6667, 0.1667, 0.1648], ["Ga", 0.8333, 0.5, 0.1648], ["Ga", 0.0, 0.8333, 0.1648], ["Ga", 1.0, 0.3333, 0.1648], ["N", 0.0, 0.5, 0.1783], ["N", 0.1667, 0.8333, 0.1783], ["N", 0.0, 0.0, 0.1783], ["N", 0.1667, 0.3333, 0.1783], ["N", 0.3333, 0.6667, 0.1783], ["N", 0.3333, 0.1667, 0.1783], ["N", 0.5, 0.5, 0.1783], ["N", 0.6667, 0.8333, 0.1783], ["N", 0.5, 0.0, 0.1783], ["N", 0.6667, 0.3333, 0.1783], ["N", 0.8333, 0.6667, 0.1783], ["N", 0.8333, 0.1667, 0.1783], ["Ga", 0.0, 0.5, 0.2197], ["Ga", 0.1667, 0.8333, 0.2197], ["Ga", 0.0, 0.0, 0.2197], ["Ga", 0.1667, 0.3333, 0.2197], ["Ga", 0.3333, 0.6667, 0.2197], ["Ga", 0.3333, 0.1667, 0.2197], ["Ga", 0.5, 0.5, 0.2197], ["Ga", 0.6667, 0.8333, 0.2197], ["Ga", 0.5, 0.0, 0.2197], ["Ga", 0.6667, 0.3333, 0.2197], ["Ga", 0.8333, 0.6667, 0.2197], ["Ga", 0.8333, 0.1667, 0.2197], ["N", 0.1667, 0.6667, 0.2332], ["N", 0.3333, 1.0, 0.2332], ["N", 0.1667, 0.1667, 0.2332], ["N", 0.3333, 0.5, 0.2332], ["N", 0.5, 0.8333, 0.2332], ["N", 0.5, 0.3333, 0.2332], ["N", 0.6667, 0.6667, 0.2332], ["N", 0.8333, 1.0, 0.2332], ["N", 0.6667, 0.1667, 0.2332], ["N", 0.8333, 0.5, 0.2332], ["N", 0.0, 0.8333, 0.2332], ["N", 1.0, 0.3333, 0.2332], ["H", 0.3333, 1.0, 0.2548], ["H", 0.1667, 0.1667, 0.2548], ["H", 0.3333, 0.5, 0.2548], ["H", 0.5, 0.8333, 0.2548], ["H", 0.6667, 0.6667, 0.2548], ["H", 0.6667, 0.1667, 0.2548], ["H", 0.8333, 0.5, 0.2548], ["H", 0.0, 0.8333, 0.2548], ["H", 1.0, 0.3333, 0.2548], ["La", 0.6539, 0.9482, 0.9277], ["Si", 0.816, 0.8843, 0.7148], ["O", 0.8875, 0.1725, 0.9361], ["Si", 0.3339, 0.8486, 0.6418], ["O", 0.1983, 0.844, 0.6273], ["O", 0.9868, 0.0086, 0.9614], ["O", 0.5211, 0.4301, 0.6917], ["O", 0.9079, 0.1678, 0.7793], ["Si", 0.1743, 0.152, 0.643], ["Si", 0.9202, 0.3952, 0.836], ["O", 0.7543, 0.3873, 0.7387], ["O", 0.629, 0.5403, 0.7581], ["O", 0.6614, 0.7104, 0.8007], ["O", 0.6442, 0.3587, 0.6342], ["O", 0.2028, 0.6171, 0.875], ["O", 0.3249, 0.3173, 0.7463], ["La", 0.8695, 0.6267, 0.7337], ["O", 0.3426, 0.7117, 0.6312], ["O", 0.8065, 0.0239, 0.7076], ["O", 0.136, 0.197, 0.82], ["La", 0.0286, 0.4225, 0.9088], ["O", 0.7921, 0.2774, 0.8157], ["O", 0.0654, 0.462, 0.8178], ["Si", 0.4438, 0.3347, 0.9427], ["Si", 0.0181, 0.1494, 0.9433], ["O", 0.5667, 0.3382, 0.9233], ["O", 0.6511, 0.1212, 0.7712], ["O", 0.3403, 0.3437, 0.9206], ["O", 0.2554, 0.0693, 0.7799], ["O", 0.1707, 0.7043, 0.9204], ["La", 0.3693, 0.188, 0.8313], ["O", 0.68, 0.1945, 0.6855], ["Si", 0.1772, 0.9002, 0.7762], ["O", 0.306, 0.8517, 0.6749], ["Si", 0.5591, 0.5546, 0.7883], ["La", 0.4734, 0.2198, 0.6738], ["O", 0.7046, 0.3001, 0.9636], ["O", 0.6179, 0.6283, 0.9149], ["O", 0.5109, 0.4046, 0.8035], ["O", 0.8402, 0.8665, 0.7481], ["O", 0.4808, 0.987, 0.6323], ["La", 0.3142, 0.8358, 0.725], ["O", 0.9151, 0.9142, 0.8459], ["O", 0.9151, 0.3007, 0.8636], ["O", 0.3275, 0.7158, 0.9638], ["O", 0.2711, 0.5601, 0.7027], ["Si", 0.3045, 0.3149, 0.8874], ["O", 0.3654, 0.1975, 0.9619], ["La", 0.8827, 0.9115, 0.7973], ["O", 0.0439, 0.8149, 0.7974], ["Si", 0.7676, 0.1461, 0.7953], ["O", 0.4211, 0.0103, 0.8314], ["O", 0.203, 0.1618, 0.6764], ["O", 0.6307, 0.7644, 0.9617], ["O", 0.1508, 0.821, 0.9635], ["Si", 0.8046, 0.8299, 0.8716], ["O", 0.6752, 0.8273, 0.6345], ["O", 0.622, 0.134, 0.9156], ["La", 0.0964, 0.9224, 0.9157], ["Si", 0.1777, 0.6937, 0.9545], ["La", 0.0144, 0.149, 0.8613], ["O", 0.133, 0.2919, 0.9594], ["O", 0.9037, 0.5257, 0.8466], ["Si", 0.1123, 0.4901, 0.7162], ["O", 0.2153, 0.8633, 0.8782], ["O", 0.5841, 0.2716, 0.8583], ["O", 0.4488, 0.5063, 0.6328], ["O", 0.081, 0.3856, 0.7426], ["O", 0.0503, 0.5366, 0.9613], ["O", 0.387, 0.1062, 0.7197], ["O", 0.1515, 0.278, 0.6302], ["O", 0.6788, 0.7461, 0.7016], ["O", 0.1949, 0.3711, 0.8825], ["La", 0.0298, 0.8084, 0.6638], ["O", 0.8945, 0.7932, 0.8942], ["La", 0.8467, 0.3992, 0.6593], ["O", 0.4691, 0.7839, 0.7415], ["O", 0.863, 0.6019, 0.6855], ["La", 0.1784, 0.1055, 0.727], ["La", 0.8225, 0.2245, 0.7311], ["O", 0.1209, 0.8699, 0.7433], ["La", 0.2341, 0.4894, 0.6546], ["O", 0.4401, 0.4153, 0.8681], ["La", 0.5236, 0.2782, 0.7566], ["La", 0.6559, 0.6095, 0.6588], ["La", 0.1603, 0.7165, 0.83], ["La", 0.6037, 0.0844, 0.8591], ["O", 0.8622, 0.6773, 0.6312], ["O", 0.2442, 0.1567, 0.8757], ["O", 0.4168, 0.5613, 0.7799], ["Si", 0.6821, 0.2866, 0.9299], ["O", 0.0384, 0.0053, 0.6324], ["O", 0.8155, 0.404, 0.9119], ["O", 0.317, 0.1629, 0.63], ["O", 0.4354, 0.8279, 0.8955], ["O", 0.9556, 0.8999, 0.6991], ["Si", 0.6513, 0.6403, 0.9475], ["La", 0.1748, 0.361, 0.7871], ["La", 0.4349, 0.6281, 0.8659], ["O", 0.0509, 0.5011, 0.6312], ["O", 0.2781, 0.8309, 0.7798], ["La", 0.6945, 0.4916, 0.8766], ["O", 0.6734, 0.6881, 0.8597], ["O", 0.087, 0.618, 0.7243], ["Si", 0.2687, 0.765, 0.8917], ["O", 0.3688, 0.7052, 0.8282], ["O", 0.7608, 0.9428, 0.8836], ["O", 0.5172, 0.4831, 0.9621], ["O", 0.0621, 0.1116, 0.9132], ["O", 0.0118, 0.3907, 0.6907], ["La", 0.4961, 0.8258, 0.7899], ["O", 0.6529, 0.0157, 0.9749], ["La", 0.6931, 0.0077, 0.6626], ["O", 0.7933, 0.6523, 0.9603], ["O", 0.8205, 0.1835, 0.6329], ["O", 0.7133, 0.0089, 0.8157], ["La", 0.4637, 0.5642, 0.7277]]}, "definitions": "The barrier for holes is the channel's valence edge less the insulator's, and that for electrons is the insulator's conduction edge less the channel's. By our own rule, the glass's valence edge passes over one filled level for every 20 anions, which in oxides usually puts it 0.2 to 0.7 eV under the highest, and with nitrogen can put it further. Its conduction edge passes over up to as many empty levels that are spread over fewer than ten atoms.", "run_times": ["r²SCAN and HSE06 on the channel's crystal (4 atoms): 11 s on 16 vCPUs (Intel Xeon).", "melt, quench and vibrations of the glass with PET-MAD, 6 runs (100 atoms): 1,531 to 2,599 s each on 4 vCPUs (AMD EPYC).", "r²SCAN relaxation of the glass in the DFT code, 6 runs (100 atoms): 172 to 604 s each on 16 vCPUs (AMD EPYC, Intel Xeon).", "levels of the glass in the DFT code, once with HSE06 and twice with dielectric-dependent PBE0, 6 runs (100 atoms): 292 to 605 s each on 16 vCPUs (AMD EPYC, Intel Xeon).", "melt and quench of the insulator on the channel with PET-MAD, 10 runs (285 atoms): 724 to 1,860 s each on 16 vCPUs (AMD EPYC, Intel Xeon).", "r²SCAN relaxation of the stack in the DFT code, 10 runs (375 atoms): 488 to 1,026 s each on 16 vCPUs (AMD EPYC, Intel Xeon)."]}